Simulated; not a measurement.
{"formula": "BaGeO2S", "space_group": "Cmcm", "property": "Bader charges", "method": {"name": "r²SCAN, with Bader's analysis of the density", "program": "our DFT code", "known_error": "In our tests on over 100 crystals, our DFT code's and VASP's mean charges of an element differed by 0.01 e in the median, and by about 0.3 e at most, in perchlorates, where our DFT code's match a calculation with all the electrons."}, "notes": ["A Bader charge is not an oxidation state: in a salt it's usually smaller, and in an alloy it also counts how the atoms share the space.", "Our own script averages the atoms' charges, and gives any maximum of the density on a bond between two like atoms of a non-metal or metalloid to those atoms.", "The remaining notes are on the crystal's structure and ground state.", "The gap in r²SCAN is typically 20 to 30% too narrow, by our tests."], "values": {"mean_charges_e": {"Ba": 1.59, "Ge": 2.22, "O": -1.32, "S": -1.18}, "mean_basin_volumes_Å3": {"Ba": 26.3, "Ge": 8.3, "O": 16.2, "S": 34.1}}, "structure": {"cell": {"a": 6.203, "b": 12.258, "c": 5.311}, "sites": [["Ba", "4c", 0, 0.1393, 0.25], ["Ge", "4c", 0, 0.5364, 0.25], ["O", "8e", 0.3003, 0, 0], ["S", "4c", 0, 0.7179, 0.25]], "relaxed_in": "r²SCAN", "starting_structure": "a calculated one from the Alexandria database"}, "ground_state": {"method": "r²SCAN", "program": "our DFT code", "energy_above_hull_meV_per_atom": 74, "magnetic_order": "none"}, "run_times": {"this_property": ["Our DFT code, r²SCAN single point with Bader charges (10 atoms, 200 k-points): 23 s on 4 vCPUs (AMD EPYC)."]}}